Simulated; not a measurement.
{"formula": "BaSr4Tl5", "space_group": "P4/mmm", "property": "electric field gradients and quadrupole couplings", "method": {"name": "r²SCAN", "program": "dft", "known_error": "In our tests on 74 crystals, none a known magnet or with a U, 83 quadrupole couplings lay typically 10% from the measured ones, but small ones can be far off, and in four salts with nearly degenerate d orbitals Fe's Mössbauer splittings were mostly 1.6 to 3 times too large."}, "notes": ["The gradients are for atoms at rest. Vzz is the tensor's principal value of largest size. A coupling is the size of eQVzz/h, for the isotope's tabulated quadrupole moment Q (Stone, IAEA, INDC(NDS)-0833, 2021). A site's number counts its element's sites in the structure's order.", "Spin–orbit coupling is left out, which can move the gradients at and beside Tl. In our tests it moved some heavy elements' by next to nothing, and Bi's in Bi₂Se₃ by over half.", "We haven't compared a gradient at Tl1, Tl2 and Tl3 with measurement, so the known error doesn't cover it.", "The gradients are those of the magnetic state, whose order, uneven filling of the orbitals or slight distortion can give a site a gradient or an asymmetry that the structure's symmetry forbids. Where it makes a site's atoms differ, the largest is given. An NQR line leaves out the hyperfine field of that order, which would split it.", "The remaining notes are on the crystal's structure and ground state.", "The ground state's two gaps alone don't show whether spin–orbit coupling has inverted the bands.", "r²SCAN can choose the wrong magnetic order, or give one to a crystal that really has none."], "caution": "The crystal's structure or ground state is in some doubt; see the notes after the results.", "structure": {"cell": {"a": 4.122, "c": 20.661}, "sites": [["Ba", "1a", 0, 0, 0], ["Sr", "2g", 0, 0, 0.2051], ["Sr", "2g", 0, 0, 0.4014], ["Tl", "1d", 0.5, 0.5, 0.5], ["Tl", "2h", 0.5, 0.5, 0.1097], ["Tl", "2h", 0.5, 0.5, 0.3026]], "relaxed_in": "r²SCAN", "starting_structure": "a calculated one from the Alexandria database"}, "values": {"sites": {"Ba": {"Vzz_1e21_V_per_m2": -3.8, "asymmetry": 0.0, "Vzz_axis": "along c", "isotope": "137Ba", "quadrupole_coupling_size_MHz": 21.7, "highest_NQR_line_MHz": 10.8}, "Sr1": {"Vzz_1e21_V_per_m2": 0.56, "asymmetry": 0.0, "isotope": "87Sr", "quadrupole_coupling_size_MHz": 4.1, "highest_NQR_line_MHz": 0.683}, "Sr2": {"Vzz_1e21_V_per_m2": 0.009, "asymmetry": 0.0, "isotope": "87Sr", "quadrupole_coupling_size_MHz": 0.069, "highest_NQR_line_MHz": 0.011}, "Tl1": {"Vzz_1e21_V_per_m2": -0.52, "asymmetry": 0.0}, "Tl2": {"Vzz_1e21_V_per_m2": -0.48, "asymmetry": 0.0}, "Tl3": {"Vzz_1e21_V_per_m2": 0.26, "asymmetry": 0.0}}}, "ground_state": {"method": "r²SCAN", "program": "dft", "energy_above_hull_meV_per_atom": 0, "magnetic_order": "antiferromagnetic"}, "notes_on_the_results": {"notes": ["The remaining notes are on the crystal's structure and ground state.", "In r²SCAN, a gap as narrow as this crystal's is often half the real one, or less."]}, "run_times": {"this_property": ["r²SCAN single point with electric field gradients (20 atoms, 81 k-points, spin-polarised): 2.1 min on 16 vCPUs (Intel Xeon)."]}}